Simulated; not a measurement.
{"formula": "LaPtGa3", "space_group": "I-4m2", "property": "plasma frequency and Fermi velocity", "method": {"name": "r²SCAN", "program": "The DFT code and BoltzTraP2 26.3.1", "known_error": "In our tests on 28 metals, its plasma frequencies missed the measured ones by 13% in the median and were mostly too high, most of all in the magnets Fe and FeSn, at 1.7 and 2.6 times the measured."}, "notes": ["BoltzTraP2 interpolated the bands from 444 irreducible k-points. The sums over the Fermi surface are at 300 K, without spin–orbit coupling. The plasma frequency is Drude's, unscreened. All electrons are taken to have one mean free path λ, which isn't calculated. Correlations that make electrons heavier are left out."], "structure": {"cell": {"a": 4.298, "c": 10.621}, "sites": [["La", "2a", 0, 0, 0], ["Pt", "2c", 0, 0.5, 0.25], ["Ga", "2d", 0, 0.5, 0.75], ["Ga", "4e", 0, 0, 0.3812]], "relaxed_in": "r²SCAN", "starting_structure": "a calculated one from the Materials Project"}, "values": {"plasma_frequency_eV": 4.93, "rms_fermi_velocity_1e5_m_per_s": 6.78, "resistivity_times_mean_free_path_1e-16_ohm_m2": 14.4, "lowest_plasma_frequency_eV": 4.87, "highest_plasma_frequency_eV": 5.04, "resistivity_times_mean_free_path_along_best_axis_1e-16_ohm_m2": 13.2, "resistivity_times_mean_free_path_along_worst_axis_1e-16_ohm_m2": 15.1}, "ground_state": {"method": "r²SCAN", "program": "dft", "energy_above_hull_meV_per_atom": 92, "magnetic_order": "none"}, "notes_on_the_results": {"notes": ["The plasma frequency is 4.87 eV in the ab plane and 5.04 along c, with a root mean square of 4.93. On their own k-mesh, these sums have 0.40 states per eV and atom at the Fermi level.", "The resistivity times λ is 15.1 × 10⁻¹⁶ Ω m² in the ab plane and 13.2 along c, with a harmonic mean of 14.4.", "The remaining notes are on the crystal's structure and ground state.", "The crystal lies 92 meV per atom above another structure of this formula, one built by analogy in space group Cmcm."]}, "run_times": {"this_property": ["r²SCAN single point with band energies, 4 runs (5 atoms, 512 k-points): from 12 s (bands at 89 k-points) to 28 s (bands at 320 k-points) on 4 vCPUs (AMD EPYC), summing to 85 s.", "r²SCAN single point with band energies (5 atoms, 512 k-points, bands at 444 k-points): 10 s on 16 vCPUs (AMD EPYC).", "BoltzTraP2, band interpolation and Boltzmann transport, 3 runs (5 atoms, 3 bands): from 8 s (180 irreducible k-points) to 9 s (89 irreducible k-points) on 4 vCPUs (Intel Xeon), summing to 25 s.", "Together these used 10 vCPU-minutes."]}}